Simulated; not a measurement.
{"series": "Pt adatoms at steps of Ni", "what_changes": "the step", "about": "These values are gathered from the members' own records, and the series may have further members that aren't given here. A pair of members is compared in the methods that have both. The methods disagree on it if two put it in opposite orders, each by more than any stated margin, and it's otherwise too close to tell if one is within that margin. Signs are counted likewise. A percentage is null where the mean size is within the margin. Agreement between methods doesn't show that they're right.", "quantities": [{"quantity": "barrier for hopping along the step's foot, in eV", "methods_and_checks": ["Plane-wave PAW in the DFT code. Sites and paths were searched on a learned potential that was corrected to each member's first method, and were converged in every semilocal one, while any hybrid's values are single points. The steps lie only four to six rows apart, and wider terraces weren't tried. That, the slab's thinness and its k-mesh can each move a small value by a large part of itself. A barrier for hopping is the highest saddle on the lowest route that was found from the adatom's lowest site to a copy of it, less that site's energy. Against 5 measured barriers along steps, r²SCAN+rVV10's median error is 35% (0.27 eV), and against 10 measured Ehrlich–Schwoebel barriers it is 0.15 eV (120% of their mean size), with 0.68 eV the worst. PBEsol's are 39% and 136%, and RPBE's 30% and 98%. Always guessing the median measured value would err by 18% and 0.05 eV (44%), so both miss our marks. It was noticed afterwards that one measured descent probably counts from a trap at the step's brink. Counted so, r²SCAN+rVV10's median error falls to 0.10 eV (85%), which still misses. Real steps have kinks, at which descent can be easier."], "members": [{"member": "a B step (with a triangular microfacet) of Ni(111)", "note": "Its own record lists a doubt, and the adatom is only metastable on the surface.", "RPBE": 0.552, "r²SCAN+rVV10": 0.694}, {"member": "a close-packed step of Ni(100)", "note": "Its own record lists a doubt.", "r²SCAN+rVV10": 0.523}, {"member": "an A step (with a square microfacet) of Ni(111)", "RPBE": 0.476, "r²SCAN+rVV10": 0.628}], "agreement": {"margin": 0.02, "RPBE against r²SCAN+rVV10": {"on_each_member's_sign": {"agree": 2, "disagree": 0}, "on_each_pair's_order": {"agree": 1, "disagree": 0}, "mean_difference": -0.147, "mean_absolute_difference_as_percent_of_the_mean_size": 22.2, "mean_absolute_difference_in_changes_between_members_as_percent_of_their_mean_size": 15.2}}}, {"quantity": "Ehrlich–Schwoebel barrier, by a hop, in eV", "methods_and_checks": ["Plane-wave PAW in the DFT code. Sites and paths were searched on a learned potential that was corrected to each member's first method, and were converged in every semilocal one, while any hybrid's values are single points. The steps lie only four to six rows apart, and wider terraces weren't tried. That, the slab's thinness and its k-mesh can each move a small value by a large part of itself. An Ehrlich–Schwoebel barrier is the descent's saddle less that of the terrace's hop. Against 5 measured barriers along steps, r²SCAN+rVV10's median error is 35% (0.27 eV), and against 10 measured Ehrlich–Schwoebel barriers it is 0.15 eV (120% of their mean size), with 0.68 eV the worst. PBEsol's are 39% and 136%, and RPBE's 30% and 98%. Always guessing the median measured value would err by 18% and 0.05 eV (44%), so both miss our marks. It was noticed afterwards that one measured descent probably counts from a trap at the step's brink. Counted so, r²SCAN+rVV10's median error falls to 0.10 eV (85%), which still misses. Real steps have kinks, at which descent can be easier."], "members": [{"member": "a B step (with a triangular microfacet) of Ni(111)", "note": "Its own record lists a doubt, and the adatom is only metastable on the surface.", "RPBE": 0.499, "r²SCAN+rVV10": 0.638}, {"member": "a close-packed step of Ni(100)", "note": "Its own record lists a doubt.", "RPBE": 0.216, "r²SCAN+rVV10": 0.563}, {"member": "an A step (with a square microfacet) of Ni(111)", "RPBE": 0.451, "r²SCAN+rVV10": 0.619}], "agreement": {"margin": 0.02, "r²SCAN+rVV10 against RPBE": {"on_each_member's_sign": {"agree": 3, "disagree": 0}, "on_each_pair's_order": {"agree": 2, "disagree": 0, "too_close_to_tell": 1}, "mean_difference": 0.218, "mean_absolute_difference_as_percent_of_the_mean_size": 56.1, "mean_absolute_difference_in_changes_between_members_as_percent_of_their_mean_size": 73.5}}}, {"quantity": "Ehrlich–Schwoebel barrier, by exchange, in eV", "methods_and_checks": ["Plane-wave PAW in the DFT code. Sites and paths were searched on a learned potential that was corrected to each member's first method, and were converged in every semilocal one, while any hybrid's values are single points. The steps lie only four to six rows apart, and wider terraces weren't tried. That, the slab's thinness and its k-mesh can each move a small value by a large part of itself. An Ehrlich–Schwoebel barrier is the descent's saddle less that of the terrace's hop. Against 5 measured barriers along steps, r²SCAN+rVV10's median error is 35% (0.27 eV), and against 10 measured Ehrlich–Schwoebel barriers it is 0.15 eV (120% of their mean size), with 0.68 eV the worst. PBEsol's are 39% and 136%, and RPBE's 30% and 98%. Always guessing the median measured value would err by 18% and 0.05 eV (44%), so both miss our marks. It was noticed afterwards that one measured descent probably counts from a trap at the step's brink. Counted so, r²SCAN+rVV10's median error falls to 0.10 eV (85%), which still misses. Real steps have kinks, at which descent can be easier."], "members": [{"member": "a B step (with a triangular microfacet) of Ni(111)", "note": "Its own record lists a doubt, and the adatom is only metastable on the surface.", "RPBE": -0.03, "r²SCAN+rVV10": -0.099}, {"member": "a close-packed step of Ni(100)", "note": "Its own record lists a doubt.", "RPBE": -0.103, "r²SCAN+rVV10": -0.157}, {"member": "an A step (with a square microfacet) of Ni(111)", "RPBE": 0.018, "r²SCAN+rVV10": -0.036}], "agreement": {"margin": 0.02, "r²SCAN+rVV10 against RPBE": {"on_each_member's_sign": {"agree": 2, "disagree": 0, "too_close_to_tell": 1}, "on_each_pair's_order": {"agree": 3, "disagree": 0}, "mean_difference": -0.059, "mean_absolute_difference_as_percent_of_the_mean_size": 117.2, "mean_absolute_difference_in_changes_between_members_as_percent_of_their_mean_size": 12.4}}}, {"quantity": "energy at the step's foot, from the terrace, in eV", "methods_and_checks": ["Plane-wave PAW in the DFT code. Sites and paths were searched on a learned potential that was corrected to each member's first method, and were converged in every semilocal one, while any hybrid's values are single points. The steps lie only four to six rows apart, and wider terraces weren't tried. That, the slab's thinness and its k-mesh can each move a small value by a large part of itself. It is negative where the step's foot binds the adatom more strongly than the terrace does. It wasn't checked against measurements."], "members": [{"member": "a B step (with a triangular microfacet) of Ni(111)", "note": "Its own record lists a doubt, and the adatom is only metastable on the surface.", "RPBE": -0.854}, {"member": "a close-packed step of Ni(100)", "note": "Its own record lists a doubt.", "r²SCAN+rVV10": -0.416}, {"member": "an A step (with a square microfacet) of Ni(111)", "RPBE": -0.981, "r²SCAN+rVV10": -1.315}]}, {"quantity": "adsorption energy at the step's foot, in eV", "methods_and_checks": ["Plane-wave PAW in the DFT code. Sites and paths were searched on a learned potential that was corrected to each member's first method, and were converged in every semilocal one, while any hybrid's values are single points. The steps lie only four to six rows apart, and wider terraces weren't tried. That, the slab's thinness and its k-mesh can each move a small value by a large part of itself. An adsorption energy is from the clean slab and the free atom, and is negative where the atom binds. Against 26 measured adsorption energies of metal atoms, nearly all on metals, r²SCAN+rVV10's median error is 26% (0.53 eV; always guessing the measured median gives 15%), and it binds too strongly in 21. That misses our mark of 10%."], "members": [{"member": "a B step (with a triangular microfacet) of Ni(111)", "note": "Its own record lists a doubt, and the adatom is only metastable on the surface.", "RPBE": -4.887, "r²SCAN+rVV10": -6.174}, {"member": "a close-packed step of Ni(100)", "note": "Its own record lists a doubt.", "r²SCAN+rVV10": -6.249}, {"member": "an A step (with a square microfacet) of Ni(111)", "RPBE": -5.027, "r²SCAN+rVV10": -6.333}], "agreement": {"margin": 0.02, "RPBE against r²SCAN+rVV10": {"on_each_member's_sign": {"agree": 2, "disagree": 0}, "on_each_pair's_order": {"agree": 1, "disagree": 0}, "mean_difference": 1.3, "mean_absolute_difference_as_percent_of_the_mean_size": 20.7, "mean_absolute_difference_in_changes_between_members_as_percent_of_their_mean_size": 11.9}}}]}